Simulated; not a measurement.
{"formula": "BaPdSi4", "space_group": "C2/m", "property": "orbital make-up of the electronic states", "method": {"name": "r²SCAN, with Löwdin's projections of the states", "program": "our DFT code", "known_error": "In our tests on 61 crystals, our DFT code and VASP agreed within 0.05 eV on a centre and 1 point on a share nine times in ten, but another choice of orbitals often changes a share by 10 to 60% of itself, and typically moves a centre by 0.1 eV, or by 0.3 for an early metal's d and 0.7 for a metal's p."}, "notes": ["Our DFT code projects the states on free atoms' orbitals, made orthogonal by Löwdin's method, and our own script averages over energy, so counts and shares are approximate.", "A shell's centre is the mean energy of the middle 80% of its filled states, over all its element's atoms, and its marks are the means around their 10% and 90% points. Its count includes its share of the bonds, so a formally empty shell has one too.", "Energies are from the Fermi level, and states are counted down to −12 eV, or −17 for Ba 5p and Si 3p. A shell may have gaps between its marks, so its centre is a mean and needn't be a level. Weight in a distant band can pull a mark far out, and the centre too.", "Densities of states are of both spins, and are converged to about 5%, except beside narrow peaks and in dips. Those at the Fermi level are averaged over about 0.1 eV, so beside a steep edge they take in its tail.", "The rest of the states lies in shells that aren't named, such as most elements' outer s, or in no orbital, as between the atoms. Most metals' empty p shells aren't projected on, so their neighbours' counts and shares take in part of that weight.", "The empty d shell of Ba is projected on for the shares, and not for the counts.", "The d shell of Ba is wide enough to take in part of the neighbours' states, so its weight at the Fermi level can be too high.", "These states are calculated without spin–orbit coupling, which would split Ba 5p."], "values": {"filled_shells": {"Ba 5p": {"electrons_per_atom": 5.9, "centre_eV": -13.54, "lower_mark_eV": -13.9, "upper_mark_eV": -11.2}, "Pd 4d": {"electrons_per_atom": 9.3, "centre_eV": -3.94, "lower_mark_eV": -5.5, "upper_mark_eV": -2.3}, "Si 3p": {"electrons_per_atom": 2.9, "centre_eV": -3.97, "lower_mark_eV": -9.6, "upper_mark_eV": -1.1}}, "states_at_the_fermi_level_per_eV_per_atom": 0.15, "mean_states_per_eV_per_atom_in_ranges_from_the_fermi_level": {"−1.5 to 0 eV": 0.3, "−0.3 to 0 eV": 0.17, "0 to 0.3 eV": 0.17, "0 to 1.5 eV": 0.32}, "shares_at_the_fermi_level_percent": {"Si 3p": 51, "Ba 5d": 13, "Pd 4d": 12, "the rest": 24}, "states_at_the_fermi_level_per_eV_per_atom_of_its_element": {"Ba 5d": 0.12, "Pd 4d": 0.11, "Si 3p": 0.12}}, "structure": {"cell": {"a": 10.877, "b": 6.078, "c": 8.587, "beta": 120.07}, "sites": [["Ba", "4i", 0.1797, 0, 0.7759], ["Pd", "4i", 0.4715, 0, 0.1998], ["Si", "4g", 0, 0.2325, 0], ["Si", "4i", 0.2176, 0, 0.1879], ["Si", "8j", 0.1379, 0.2039, 0.3701]], "relaxed_in": "r²SCAN", "starting_structure": "a calculated one from the Alexandria database"}, "ground_state": {"method": "r²SCAN", "program": "our DFT code", "energy_above_hull_meV_per_atom": 95, "magnetic_order": "none"}, "notes_on_the_results": {"notes": ["Within 1.5 eV of the Fermi level the density of states, per eV and atom and averaged over about 0.1 eV, is highest (0.50) at the lower end of that range. Within 1.5 eV of the Fermi level it is lowest (0.15) at +0.05 eV."]}, "run_times": {"this_property": ["Our DFT code, r²SCAN single point with density of states, 2 runs (12 atoms, 7×7×7 k-mesh, 13×13×13 k-mesh for the density of states): 41 to 65 s each on 16 vCPUs (AMD EPYC).", "Of these, the runs added for the analysis of the shells (methods run: r²SCAN) used 17 vCPU-minutes.", "Of these, the runs added for the analysis of the Fermi level (methods run: r²SCAN) used 11 vCPU-minutes.", "A calculation may also rest on runs that weren't added for it."]}}